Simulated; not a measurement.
{"formula": "Ba6IrPdAu2", "space_group": "R3", "property": "Bader charges", "method": {"name": "r²SCAN, with Bader's analysis of the density", "program": "our DFT code", "known_error": "In our tests on over 100 crystals, our DFT code's and VASP's mean charges of an element differed by 0.01 e in the median, and by about 0.3 e at most, in perchlorates, where our DFT code's match a calculation with all the electrons."}, "notes": ["A Bader charge is not an oxidation state: in a salt it's usually smaller, and in an alloy it also counts how the atoms share the space.", "Our own script averages the atoms' charges, and gives any maximum of the density on a bond between two like atoms of a non-metal or metalloid to those atoms.", "Electrons between the atoms, as in an electride, count as an atom's unless the density has a maximum there.", "The values leave out spin–orbit coupling."], "values": {"mean_charges_e": {"Ba": 1.06, "Ir": -1.99, "Pd": -1.55, "Au": -1.4}, "mean_basin_volumes_Å3": {"Ba": 37.1, "Ir": 45.4, "Pd": 46.2, "Au": 48.4}}, "structure": {"cell": {"a": 7.98, "c": 22.334}, "sites": [["Ba", "9b", 0.0059, 0.3649, 0], ["Ba", "9b", 0.0362, 0.6868, 0.8383], ["Ir", "3a", 0, 0, 0.2566], ["Pd", "3a", 0, 0, 0.7555], ["Au", "3a", 0, 0, 0.0718], ["Au", "3a", 0, 0, 0.5759]], "relaxed_in": "r²SCAN", "starting_structure": "a calculated one from the Alexandria database"}, "ground_state": {"method": "r²SCAN", "program": "our DFT code", "energy_above_hull_meV_per_atom": 49, "magnetic_order": "none"}, "run_times": {"this_property": ["Our DFT code, r²SCAN single point with Bader charges (10 atoms, 245 k-points): 19 s on 16 vCPUs (AMD EPYC)."]}}